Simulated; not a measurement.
{"step": "CHNH2* → CNH2* + H*", "face": "PtSi(011)", "about": "Part of a network of reactions for the thermal atomic layer deposition of PtSi on itself. The slab was cut from the crystal at rev-vdW-DF2's lattice (a = 5.657, b = 3.626, c = 5.967 Å), and is 8.2 Å thick, with its lowest 50% of atoms held and Si outermost. In rev-vdW-DF2 it had the lowest surface energy of 37 endings of 9 low-index faces that aren't polar, each in its smallest cell, at chemical potentials midway between those of the film's equilibria with its two neighbouring solids. In rev-vdW-DF2's tests of this slab with Cl, CO and an adatom, a finer k-mesh than the energies' moved an energy of adsorption by up to 0.02 eV (1.4%), and more held layers by 0.11 eV (9.7%), where the percentages are of those energies' mean size.", "method": "Plane-wave PAW DFT in our DFT code. rev-vdW-DF2 made the structures and vibrations, from starts that learned potentials proposed, and r²SCAN+rVV10, optB88-vdW and RPBE are single points on those structures. optB88-vdW is close kin to rev-vdW-DF2, so their agreement shows little, and RPBE has no dispersion, so it binds large fragments too weakly. A star marks what is adsorbed. Each fragment is alone in its cell on a clean face, where a film that grows is crowded and rough. Energies are electronic, with no zero-point energy unless they say so. The slab is Pt48Si48, with its lowest 48 atoms held, in a cell of 1.58 nm² by 25 Å, with a dipole correction. Its k-mesh is 2×2 shifted for structures and 2×2 shifted for energies, which are extrapolated from a Gaussian smearing of 0.2 eV. Each energy had a search for lower electronic states. rev-vdW-DF2's also tested for a magnet, and the other methods have spin only where it found one. Wavenumbers are with the slab held still, so by the reduced mass the stretch of a bond to one of its atoms is too low, by up to about half where that atom is much the lighter. Reactants and products are each at their lowest found, and apart, from runs that aren't among those timed here. Atoms count as bonded within 1.22 times the sum of their covalent radii plus 0.1 Å, and hollows of different stacking aren't told apart.", "search": "The learned potential PET-MAD began 18 scans and 40 guesses with the bonds half made, and refined the lowest, which it also tried at 24 other places. Another learned potential climbed from 32 copies of the lowest tops. DFT tried 2 of the lowest paths, and a lower one may exist. Moves between sites and conformers are taken to be faster than the step. One calculator jumped between all these structures, which is the likely cause of any warning on its trajectory's energy.", "known_errors": ["Against 15 barriers of small molecules on Ru, Rh, Ir and NiAl, derived from measurements (three are those of functionals that match molecular beams, one of them RPBE), the mean absolute error was 0.41 eV (46% of the mean size) in rev-vdW-DF2, 0.50 (55%) in r²SCAN+rVV10, 0.35 (39%) in optB88-vdW and 0.16 (18%) in RPBE. On average rev-vdW-DF2 put the 7 from the gas 0.56 eV (77%) too low, the 5 splittings on the surface 0.29 eV (31%) too low and the 3 recombinations 0.28 eV (22%) too high. In rev-vdW-DF2, 29 differences between them of over 0.2 eV (0.87 on average) were 58% off, and 86% had the right sign. So rev-vdW-DF2 missed our pass mark (0.2 eV and 25%, with differences under 50% off and 85% right in sign). RPBE met it. Trends between faces are barely tested. No measured case had a halogen, a precursor or a large ligand, or was on Mo or a silicide.", "A random 162 steps were searched again on PET-MAD alone, about three times as hard and from another seed. In rev-vdW-DF2 its top was over 0.1 eV lower (about 14% of a typical barrier) in 24, and that much higher in 11. Only 10 of the lower ones were converged saddles that lead to the products, and those were at most 0.5 eV lower.", "As a test of the program alone, VASP made r²SCAN+rVV10 single points on the same structures for 1099 steps of smaller fragments without spin. Its barriers differed from our DFT code's by a mean 0.004 eV (0.6% of their mean size), and by at most 0.03."], "outcome": "The top is a saddle that was converged on DFT's forces, with a negative curvature along its mode. DFT relaxations from its two sides gave the structures before and after it. Those could stop at 0.05 eV/Å, so either may be a shelf and no true minimum.", "top_above_the_reactants_eV": {"rev-vdW-DF2": 1.65, "r²SCAN+rVV10": 1.73, "optB88-vdW": 1.71, "RPBE": 1.73, "range": "0.08 eV, 5% of their mean size (0.08 eV without RPBE)"}, "reaction_energy_eV": {"rev-vdW-DF2": 0.41, "r²SCAN+rVV10": 0.29, "optB88-vdW": 0.38, "RPBE": 0.39, "range": "0.12 eV, 33% of their mean size (0.12 eV without RPBE)", "signs": "agree"}, "rates": {"about": "By transition-state theory, at kT/h over the highest in free energy of the top and the two sides, with no tunnelling, diffusion or count of equivalent paths. Where two fragments meet, a constant is per site, and is to be multiplied by both coverages. The adsorbate's atoms vibrate harmonically on a rigid slab, with imaginary modes and those under 50 cm⁻¹ raised to that, which understates the entropy of what is loosely bound.", "°C": [200, 300, 400], "forward": {"rev-vdW-DF2_zero_point_change_to_the_top_eV": -0.17, "rev-vdW-DF2_prefactor_over_the_top_at_300_°C_per_s": "3.0e+12", "log10_rate_constant_per_s": {"rev-vdW-DF2": [-3.3, -0.5, 1.5], "r²SCAN+rVV10": [-4.2, -1.2, 0.9], "optB88-vdW": [-3.9, -1.0, 1.1], "RPBE": [-4.1, -1.2, 0.9], "range": [0.9, 0.7, 0.6], "range_without_RPBE": [0.9, 0.7, 0.6]}}, "backward": {"rev-vdW-DF2_zero_point_change_to_the_top_eV": -0.08, "rev-vdW-DF2_prefactor_over_the_top_at_300_°C_per_s": "8.1e+12", "log10_rate_constant_per_s": {"rev-vdW-DF2": [0.5, 2.7, 4.3], "r²SCAN+rVV10": [-1.6, 1.0, 2.8], "optB88-vdW": [-0.4, 2.0, 3.6], "RPBE": [-0.5, 1.9, 3.6], "range": [2.1, 1.7, 1.5], "range_without_RPBE": [2.1, 1.7, 1.5]}}}, "in_rev-vdW-DF2": {"apart": {"CHNH2*": "C to 1 Si", "CNH2*": "C to 2 Si", "H*": "H to 1 Si"}, "along_the_path": {"before": {"eV_against_the_top_on_the_structures_mesh": -1.64, "parting_C1–H2_Å": 1.1, "bonded": "C to 1 Si"}, "top": {"eV_against_the_top_on_the_structures_mesh": 0.0, "parting_C1–H2_Å": 1.64, "bonded": "C to 1 Pt and 1 Si; H to 1 Si"}, "after": {"eV_against_the_top_on_the_structures_mesh": -0.88, "parting_C1–H2_Å": 3.27, "bonded": "C to 1 Pt and 1 Si; H to 1 Si"}}, "at_the_top": {"bonds_to_the_slab_Å": {"C1–Si(s)": [1.9], "C1–Pt(s)": [2.18], "H2–Si(s)": [1.64]}, "own_bonds_Å": {"C1–N3": 1.33, "N3–H4": 1.02, "N3–H5": 1.02}, "bader_charge_e": -0.88, "bader_charges_e": {"C1": -0.19, "H2": -0.37, "N3": -1.13, "H4": 0.41, "H5": 0.41}, "work_function_eV": {"clean": 5.07, "with_it": 4.51}, "d_band_centre_of_the_bonded_atoms_when_clean_eV": -3.52, "largest_move_of_a_slab_atom_Å": 0.17, "wavenumbers_cm-1": "1012i 125 142 327 374 423 436 504 773 1104 1351 1527 1580 3364 3478", "structure_Å": "C1 0.00 0.00 0.99; H2 0.46 -1.53 1.33; N3 -0.78 0.53 1.92; H4 -1.79 0.38 1.91; H5 -0.40 1.08 2.70; Pt(s) -0.68 -0.43 -1.05; Si(s) 1.45 0.68 -0.04; Si(s) 0.28 -2.44 -0.02"}}, "doubts": ["Some of these results are doubtful; see the notes after them."], "notes_on_the_results": {"doubts": ["CNH2* moves an atom of the slab by 0.92 Å, so it doesn't simply lie on the face as that was cut."]}, "run_times": ["a search for a fragment's poses with the learned potential PET-MAD (101 atoms): 200 s on 16 vCPUs (AMD EPYC).", "a search for a step's saddles with the learned potential PET-MAD (101 atoms): 964 s on 16 vCPUs (AMD EPYC).", "rev-vdW-DF2 search for a saddle and its ends in our DFT code, with the learned potential PET-MAD choosing the steps (101 atoms): 999 s on 16 vCPUs (AMD EPYC).", "rev-vdW-DF2 relaxation of a slab in our DFT code (96 atoms): 43 s on 16 vCPUs (AMD EPYC).", "rev-vdW-DF2 single point on a slab in our DFT code, with a search for lower electronic states, 3 runs (96 to 101 atoms): 25 to 295 s each on 16 vCPUs (AMD EPYC).", "r²SCAN+rVV10 single point on a slab in our DFT code, with a search for lower electronic states, 2 runs (96 to 101 atoms): 137 to 154 s each on 16 vCPUs (AMD EPYC).", "optB88-vdW single point on a slab in our DFT code, with a search for lower electronic states, 2 runs (96 to 101 atoms): 42 to 47 s each on 16 vCPUs (AMD EPYC).", "RPBE single point on a slab in our DFT code, with a search for lower electronic states, 2 runs (96 to 101 atoms): 25 to 27 s each on 16 vCPUs (AMD EPYC).", "searches for saddles and their ends with a learned potential, and not DFT (101 atoms): 8 s on one shared H100.", "rev-vdW-DF2 force constants of an adsorbate by finite differences in our DFT code (101 atoms): 920 s on 16 vCPUs (AMD EPYC)."]}